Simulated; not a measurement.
{"material": "amorphous La₅₃Hf₄₇ oxide", "family": "optical oxide films and glasses", "design": {"base": "La", "second": "Hf", "second_percent": 47, "third": null, "third_percent": 0, "fourth": null, "fourth_percent": 0}, "nominal_atomic_percent": {"Hf": 17.18, "La": 19.38, "O": 63.44}, "method": "The learned potential PET-MAD-S 1.6 cooled 6 melts of about 101 atoms (starting temperature 4200 to 4500 K) at 92 to 99 K/ps, with its pressure corrected to DFT's, to 45% of their starting temperature, and then to 300 K in a few ps. r²SCAN+rVV10 then relaxed each glass's atoms and volume at 0 K. Springs kept the hot anions from pairing. So fast a quench leaves more disorder than a real glass has, and the composition may really crystallise or unmix. VASP then calculated the cells in r²SCAN+rVV10 at one k-point, without spin. A learned potential proposes how the ions follow a strain or a field, and directions in which it slides are pinned. That can leave one cell's modulus a fifth too high. The moduli are Voigt's averages, an upper bound. Neighbours are counted within 1.32 times the cation's usual distance to its three nearest anions, and their means are over the cations. The mean bond length averages each kind of bond's median. The formation energy is from the elements' crystals and molecules, with no correction. The electrons' responses are plain r²SCAN's. The spectrum is of independent electrons on a finer mesh, with the empty bands raised by HSE06's shift. Tauc's line is fitted where α is 30,000 to 200,000 per cm, and no gap is given where it ends well below the cells' lowest transitions. The index is at 633 nm, from ε∞ in a finite field, with that spectrum's dispersion.", "check_against_measurements": {"summary": "Against measurements on dense films and bulk glasses of oxides and oxynitrides, this method's mean error, and its root-mean-square error in a change, were: density 1% low and 5% (45 cases); Young's modulus 18% low and 21% (29 cases); index 1% high and 3% (34 cases); dielectric constant κ 3% low and 37% (76 cases); Tauc gap 13% low and 23% (31 cases, and 1 with no value). Over amorphous materials of all sorts, they were 1% high and 2% for 50 bond lengths, and 1% high and 13% for 53 coordination numbers. No formation energy or thermal conductivity was compared.", "properties": {"density": {"bar": "met", "least_change_taken_as_resolved": "12%"}, "Young's modulus": {"bar": "missed, with an error in a change of 21% (23% among films), against a bar of 11% and 64% for predicting no change", "least_change_taken_as_resolved": "26%"}, "refractive index": {"bar": "missed, with an error in a change of 4.1% among films, against a bar of 3.5% and 19% for predicting no change", "least_change_taken_as_resolved": "7%"}, "dielectric constant κ": {"bar": "missed, with an error in a change of 37% (45% among films), against a bar of 15% and 90% for predicting no change", "least_change_taken_as_resolved": "57%"}, "Tauc gap": {"bar": "missed, with an error in a change of 23%, against a bar of 9% and 39% for predicting no change", "least_change_taken_as_resolved": "26%"}, "mean bond length": {"bar": "missed, with an error in a change of 2.7% among films, against a bar of 2% and 22% for predicting no change", "least_change_taken_as_resolved": "4%"}, "mean coordination number": {"bar": "missed, with an error in a change of 13% (15% among films), against a bar of 10% and 69% for predicting no change", "least_change_taken_as_resolved": "17%"}}}, "known_limit": "In the comparison with measurements, five of nine films with much La or Zr had a calculated κ of 1.6 to 1.8 times the measured one, though two of LaLuO₃ had a third too little. So a rise in κ that comes from adding either may not be real.", "density_g_per_cm3": {"mean": 7.44, "standard_error": 0.08, "cells": 6}, "youngs_modulus_gpa": {"mean": 98.545, "standard_error": 5.478, "cells": 6}, "refractive_index": {"mean": 2.031, "standard_error": 0.008, "cells": 4}, "static_dielectric_constant": {"mean": 20.699, "standard_error": 1.493, "cells": 4}, "tauc_gap_ev": {"mean": 5.398, "standard_error": 0.023, "cells": 4}, "mean_coordination": {"mean": 6.459, "standard_error": 0.062, "cells": 6}, "mean_bond_length_angstrom": {"mean": 2.314, "standard_error": 0.007, "cells": 6}, "formation_energy_ev_per_atom": {"mean": -3.749, "standard_error": 0.006, "cells": 6}, "neighbours": {"Hf": {"O": {"number": 5.846, "median_distance_angstrom": 2.078}}, "La": {"O": {"number": 7.0, "median_distance_angstrom": 2.488}}, "O": {"Hf": {"number": 1.579, "median_distance_angstrom": 2.078}, "La": {"number": 2.145, "median_distance_angstrom": 2.488}}}, "spectrum": {"note": "Near and below the gap it includes the defect states that so fast a quench leaves.", "photon_energy_ev": [4.4, 4.9, 5.4, 5.9, 6.4, 6.9, 7.4, 7.9, 8.4], "epsilon_2": [0.0, 0.0, 0.038, 0.382, 1.385, 3.143, 4.477, 4.71, 4.7]}, "notes_on_the_results": {"remarks": ["HSE06's highest filled and lowest empty levels at Γ, which may be a defect's, lie 5.01, 4.99, 5.09, 5.37 eV apart in the cells. It puts the six levels on each side of the gap 1.12 eV further apart, on average, than r²SCAN does.", "Tauc's line is fitted to the cells' mean r²SCAN spectrum of independent electrons, raised by that much, where α is 30,000 to 200,000 cm⁻¹. α first reaches 10,000 cm⁻¹ at 5.55 eV and 100,000 cm⁻¹ at 6.20 eV.", "The cells' own indices are 2.024, 2.012, 2.041, 2.050, and those cells' mean density is 7.337 g/cm³."]}, "run_times": ["melt and quench on the learned potential PET-MAD-S 1.6 (with VASP's single points, to correct its pressure), 6 runs (96 to 104 atoms): 5,594 to 16,414 s each on 4 vCPUs (AMD EPYC, Intel Xeon).", "r²SCAN+rVV10 relaxation in VASP, 6 runs (96 to 104 atoms): 722 to 2,689 s each on 16 vCPUs (AMD EPYC).", "r²SCAN response to a field in VASP, 4 runs (101 to 104 atoms): 2,859 to 4,791 s each on 16 vCPUs (AMD EPYC, Intel Xeon).", "r²SCAN response to a field in VASP (again, by damped steps, as the Born charges had missed their sum rule) (101 atoms): 3,139 s on 16 vCPUs (AMD EPYC).", "r²SCAN+rVV10 force constants in VASP, 4 runs (101 to 104 atoms): 1,064 to 2,738 s each on 16 vCPUs (AMD EPYC, Intel Xeon).", "r²SCAN+rVV10 elastic constants in VASP, 6 runs (96 to 104 atoms): 2,030 to 4,405 s each on 16 vCPUs (AMD EPYC, Intel Xeon).", "HSE06 levels in VASP, 4 runs (101 to 104 atoms): 314 to 857 s each on 16 vCPUs (AMD EPYC).", "r²SCAN optical spectrum in VASP, 4 runs (101 to 104 atoms): 1,034 to 2,179 s each on 16 vCPUs (AMD EPYC)."]}